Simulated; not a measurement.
{"formula": "K2Ni(C4O2S2)2·2H2O", "space_group": "P2_1/c", "property": "refractive index and optical absorption", "method": {"name": "r²SCAN+rVV10 by independent particles, moved to HSE06's gap, without excitons, local fields, phonons or spin–orbit coupling", "program": "dft"}, "notes": ["The onsets share the error of HSE06's gap. In our tests on eight compounds of Cr, Fe, Co or Ni without moments, HSE06's gap was always wider than the measured one, by 0.5 to 2.3 eV, about as much as it lay above plain r²SCAN's.", "The remaining notes are on the crystal's structure and ground state.", "The gap in r²SCAN+rVV10 is typically 20 to 30% too narrow, by our tests."], "caution": "Some of these results are doubtful; see the notes after them.", "values": {"refractive_index_at_long_wavelengths": 1.98, "electronic_permittivity": 3.92, "refractive_index_at_589_nm": 2.09, "refractive_index_at_589_nm_by_polarisation": {"at 38° from a": 1.64, "along b": 2.15, "at 39° from c": 2.42}, "birefringence_at_long_wavelengths": 0.64, "birefringence_at_589_nm": 0.778, "abbe_number": null, "onset_of_direct_absorption_at_1_per_μm_eV": 2.77, "onset_above_band_gap_eV": 0.13, "onset_of_direct_absorption_at_10_per_μm_eV": 3.47, "direct_absorption_at_589_nm_per_μm": 0, "efficiency_of_an_ideal_solar_cell_0.5_μm_thick_by_direct_absorption_percent": 3.7}, "structure": {"cell": {"a": 8.065, "b": 15.178, "c": 5.879, "beta": 91.04}, "sites": [["K", "4e", 0.4477, 0.1474, 0.0088], ["Ni", "2a", 0, 0, 0], ["H", "4e", 0.1297, 0.2065, 0.74], ["H", "4e", 0.2286, 0.183, 0.5311], ["C", "4e", 0.221, 0.5145, 0.9122], ["C", "4e", 0.2187, 0.6009, 0.8291], ["C", "4e", 0.3357, 0.537, 0.0996], ["C", "4e", 0.337, 0.6308, 0.0075], ["O", "4e", 0.2362, 0.217, 0.6705], ["O", "4e", 0.4077, 0.0005, 0.7562], ["O", "4e", 0.414, 0.6972, 0.0593], ["S", "4e", 0.1197, 0.0695, 0.2851], ["S", "4e", 0.1101, 0.6294, 0.591]], "relaxed_in": "r²SCAN+rVV10", "starting_structure": "a calculated one from the Open Quantum Materials Database"}, "ground_state": {"method": "r²SCAN+rVV10", "program": "dft", "energy_above_hull_meV_per_atom": 288, "magnetic_order": "none"}, "notes_on_the_results": {"notes": ["The shift to HSE06's gap, of 1.33 eV, is probably set by d or f levels. It would then be false for the other transitions, and this spectrum far from the real one.", "Every transition is moved up by 1.33 eV, which makes the least direct gap 2.65 eV, as in HSE06. That is also its band gap, to within 0.02 eV.", "The transition across r²SCAN+rVV10's least direct gap, at Γ, is forbidden or nearly so: its Kane energy 2|p|²/m is under 0.01 eV. The first transition at that point whose mean Kane energy is 1 eV or more lies 2.30 eV higher.", "Some polarisation reaches 1 per μm at 2.74 eV, but from 2.89 to 3.13 eV none does, and only at 3.49 eV do they all. The first polarisation lies along b and the last at 28° from a, 90° apart. In between, the strongest absorption falls back to 0.00 per μm, at 3.00 eV.", "Up to 10 eV, the mean ε₂, smoothed by 0.1 eV, has 6 peaks, of which the lowest in energy and the most prominent are 6.1 at 3.7 eV, 7.4 at 5.1 eV, 3.0 at 5.8 eV and 2.9 at 8.6 eV.", "The mean index rises by 0.1147 from 656 to 486 nm, for an Abbe number of 9.5, which doesn't count, since the crystal absorbs at or near those wavelengths.", "Sunlight (AM1.5G) offers 4.6 mA/cm² above the band gap of 2.64 eV, of which a film 500 nm thick on a mirror, with no reflection at its front, absorbs 1.7. With only the radiative loss of a perfect absorber with that gap, a film's efficiency would be 3.7%.", "A weaker band lies below the main absorption, and the onset at 1 per μm may be either's.", "If this gap lies between the filled and the empty d levels of Ni, HSE06 may overstate it, since in pyrite it sets such levels over 1 eV farther apart than GW does (Zhang and Jiang, 2021, Front. Chem. 9, 747972). The onsets would then be too high, and the index too low."], "on_the_method": {"known_error": "In our test on pyrite, in which so large a shift was set by d levels, this method put the edge of absorption over 1 eV too high."}}, "run_times": {"this_property": ["HSE06 single point with band energies (50 atoms, 12 k-points, bands at 6 k-points): 54 s on 32 vCPUs (Intel Xeon).", "r²SCAN+rVV10 single point with independent-particle optics (50 atoms, 24 k-points, 12-point k-mesh for the optics, 294 bands, k·p interpolation between the k-points): 34 s on 16 vCPUs (AMD EPYC).", "r²SCAN+rVV10 single point with independent-particle optics (50 atoms, 24 k-points, 1 k-point for the optics, 74 empty bands): 45 s on 16 vCPUs (Intel Xeon).", "Together these used 50 vCPU-minutes."]}}